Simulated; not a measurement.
{"step": "RuHCl3* + H* → RuCl3* + H2*", "face": "RuAl(110)", "about": "Part of a network of reactions for the thermal atomic layer deposition of RuAl on itself. The slab was cut from the crystal at rev-vdW-DF2's lattice (a = 2.993 Å), and is 6.3 Å thick, with its lowest 50% of atoms held and Al and Ru outermost. In rev-vdW-DF2 its surface energy is 42% above that of the lowest face that was tried, (100), at chemical potentials midway between those of the film's equilibria with its two neighbouring solids. In rev-vdW-DF2's tests of this slab with Cl, CO and an adatom, a finer k-mesh than the energies' moved an energy of adsorption by up to 0.007 eV (0.4%), a wider cell (where the site was the same) by 0.01 eV (0.6%), and more held layers by 0.05 eV (2.7%), where the percentages are of those energies' mean size. The clean slab has no moment in rev-vdW-DF2, but r²SCAN+rVV10 has a magnetic state that is 1 meV an atom lower, which isn't used.", "method": "Plane-wave PAW DFT in our DFT code. rev-vdW-DF2 made the structures and vibrations, from starts that learned potentials proposed, and r²SCAN+rVV10, optB88-vdW and RPBE are single points on those structures. optB88-vdW is close kin to rev-vdW-DF2, so their agreement shows little, and RPBE has no dispersion, so it binds large fragments too weakly. A star marks what is adsorbed. Each fragment is alone in its cell on a clean face, where a film that grows is crowded and rough. Energies are electronic, with no zero-point energy unless they say so. The slab is Al32Ru32, with its lowest 32 atoms held, in a cell of 1.01 nm² by 22.5 Å, with a dipole correction. Its k-mesh is 2×2 shifted for structures and 3×3 for energies, which are extrapolated from a Gaussian smearing of 0.2 eV. Each energy had a search for lower electronic states. rev-vdW-DF2's also tested for a magnet, and the other methods have spin only where it found one. Wavenumbers are with the slab held still, so by the reduced mass the stretch of a bond to one of its atoms is too low, by up to about half where that atom is much the lighter. Reactants and products are each at their lowest found, and apart, from runs that aren't among those timed here. For a metal complex that any cycle doses, a whole silane, H2, O2, O3 and N2O, that is only among the forms in which it lands from the gas. Atoms count as bonded within 1.22 times the sum of their covalent radii plus 0.1 Å, and hollows of different stacking aren't told apart.", "search": "The learned potential PET-MAD began 36 scans and 80 guesses with the bonds half made, and refined the lowest. DFT tried 1 of the lowest paths, and a lower one may exist. Moves between sites and conformers are taken to be faster than the step. One calculator jumped between all these structures, which is the likely cause of any warning on its trajectory's energy.", "known_errors": ["Against 15 barriers of small molecules on Ru, Rh, Ir and NiAl, derived from measurements (three are those of functionals that match molecular beams, one of them RPBE), the mean absolute error was 0.41 eV (46% of the mean size) in rev-vdW-DF2, 0.50 (55%) in r²SCAN+rVV10, 0.35 (39%) in optB88-vdW and 0.16 (18%) in RPBE. On average rev-vdW-DF2 put the 7 from the gas 0.56 eV (77%) too low, the 5 splittings on the surface 0.29 eV (31%) too low and the 3 recombinations 0.28 eV (22%) too high. In rev-vdW-DF2, 29 differences between them of over 0.2 eV (0.87 on average) were 58% off, and 86% had the right sign. So rev-vdW-DF2 missed our pass mark (0.2 eV and 25%, with differences under 50% off and 85% right in sign). RPBE met it. Trends between faces are barely tested. No measured case had a halogen, a precursor or a large ligand, or was on Mo or a silicide.", "In all 26 whole reactions that were checked against tabulated enthalpies (of metal halides, carbonyls and RuO₄), all four methods put the way from the gaseous precursor to the film too far uphill, by a mean 1.6 to 1.9 eV a molecule (47% to 57% of the mean size). Their spread doesn't show this error, and how it's shared among the steps is unknown.", "A random 162 steps were searched again on PET-MAD alone, about three times as hard and from another seed. In rev-vdW-DF2 its top was over 0.1 eV lower (about 14% of a typical barrier) in 24, and that much higher in 11. Only 10 of the lower ones were converged saddles that lead to the products, and those were at most 0.5 eV lower.", "As a test of the program alone, VASP made r²SCAN+rVV10 single points on the same structures for 1099 steps of smaller fragments without spin. Its barriers differed from our DFT code's by a mean 0.004 eV (0.6% of their mean size), and by at most 0.03."], "outcome": "On the lowest proposed path DFT couldn't converge this step's saddle, so the barrier is only an estimate, which may be too high or too low. The top is no stationary point: DFT relaxed it with its reacting coordinates held where PET-MAD's path was highest, and with springs on any other bond within the adsorbate that was about to part. ", "reaction_energy_eV": {"rev-vdW-DF2": 0.66, "r²SCAN+rVV10": 0.69, "optB88-vdW": 0.72, "RPBE": 0.74, "range": "0.08 eV, 11% of their mean size (0.06 eV without RPBE)", "signs": "agree"}, "in_rev-vdW-DF2": {"apart": {"RuHCl3*": "Ru to 1 Al and 2 Ru; Cl to 1 Ru (×3); H to 1 Ru", "H*": "H to 2 Ru", "RuCl3*": "Ru to 2 Al and 2 Ru; Cl to 1 Ru; Cl to 2 Ru (×2)", "H2*": "H to 1 Ru (×2)"}, "at_the_top": {"bonds_to_the_slab_Å": {"Ru1–Al(s)": [2.28], "Ru1–Ru(s)": [2.9, 3.12, 3.14], "Cl2–Ru(s)": [2.39], "Cl3–Ru(s)": [2.39], "Cl4–Ru(s)": [2.4], "H5–Ru(s)": [1.77], "H6–Ru(s)": [1.79]}, "own_bonds_Å": {"Ru1–Cl2": 2.37, "Ru1–Cl3": 2.33, "Ru1–Cl4": 2.33, "H5–H6": 0.77}, "bader_charge_e": -1.32, "bader_charges_e": {"Ru1": 0.06, "Cl2": -0.43, "Cl3": -0.45, "Cl4": -0.45, "H5": -0.03, "H6": -0.03}, "work_function_eV": {"clean": 4.91, "with_it": 5.11}, "d_band_centre_of_the_bonded_atoms_when_clean_eV": -0.83, "largest_move_of_a_slab_atom_Å": 0.35, "wavenumbers_cm-1": "1288i 260i 48 51 62 106 137 193 210 216 220 267 286 304 385 983 1061 3835", "structure_Å": "Ru1 0.00 0.00 1.91; Cl2 -0.52 2.23 2.54; Cl3 -2.19 -0.57 2.49; Cl4 2.26 0.14 2.50; H5 1.11 -3.18 1.84; H6 0.75 -2.50 1.91; Al(s) 0.04 -0.32 -0.35; Ru(s) -2.55 -0.30 0.14; Ru(s) 2.59 -0.21 0.15; Ru(s) -0.74 2.19 0.16; Ru(s) 0.88 -2.72 0.14"}}, "run_times": ["a search for a fragment's poses with the learned potential PET-MAD (69 atoms): 226 s on 16 vCPUs (AMD EPYC).", "a search for a step's saddles with the learned potential PET-MAD (70 atoms): 2,292 s on 16 vCPUs (AMD EPYC).", "rev-vdW-DF2 search for a saddle and its ends in our DFT code, with the learned potential PET-MAD choosing the steps (70 atoms): 317 s on 16 vCPUs (AMD EPYC).", "rev-vdW-DF2 relaxation of a slab in our DFT code (64 atoms): 22 s on 16 vCPUs (AMD EPYC).", "rev-vdW-DF2 single point on a slab in our DFT code, with a search for lower electronic states, 3 runs (64 to 70 atoms): 40 to 566 s each on 16 vCPUs (AMD EPYC, Intel Xeon).", "r²SCAN+rVV10 single point on a slab in our DFT code, with a search for lower electronic states, 2 runs (64 to 70 atoms): 60 to 162 s each on 16 vCPUs (AMD EPYC, Intel Xeon).", "optB88-vdW single point on a slab in our DFT code, with a search for lower electronic states, 2 runs (64 to 70 atoms): 61 to 77 s each on 16 vCPUs (Intel Xeon).", "RPBE single point on a slab in our DFT code, with a search for lower electronic states, 2 runs (64 to 70 atoms): 22 to 44 s each on 16 vCPUs (Intel Xeon).", "rev-vdW-DF2 force constants of an adsorbate by finite differences in our DFT code (70 atoms): 262 s on 16 vCPUs (AMD EPYC)."]}